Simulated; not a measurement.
{"formula": "Ca2B2O5", "space_group": "P-1", "property": "effective masses", "method": {"name": "r²SCAN without spin–orbit coupling or phonons, as the bare bands' conductivity masses, averaged over each edge's carriers at 300 K", "program": "The DFT code and BoltzTraP2 26.3.1", "known_error": "We have no test on bands as narrow as its holes', whose masses depend strongly on the functional, and whose real carriers often hop as small polarons, while in our tests the electrons' masses of 12 semiconductors were 8% off HSE06's."}, "notes": ["A carrier's mass is the harmonic mean over directions.", "The distance to the next band is the least at one k-point, among the states within 0.1 eV of the edge.", "Coordinates of k are in the reciprocal axes of the conventional cell.", "The remaining notes are on the crystal's structure and ground state.", "The gap in r²SCAN is typically 20 to 30% too narrow, by our tests."], "values": {"electron_mass_mₑ": 0.55, "electron_masses_by_direction_mₑ": {"at 27° from the normal to the bc plane": 0.44, "at 4° from [1−11]": 0.6, "at 15° from [011]": 0.67}, "electron_density_of_states_mass_mₑ": 0.55, "effective_density_of_conduction_states_at_300_K_per_cm3": 1e+19, "conduction_bottom_at": "Γ", "distance_to_the_next_conduction_band_eV": 0.75, "hole_mass_mₑ": 4.3, "hole_masses_by_direction_mₑ": {"at 7° from [1−11]": 2.2, "at 5° from [011]": 4.7, "at 28° from the normal to the bc plane": 42}, "hole_density_of_states_mass_mₑ": 11, "effective_density_of_valence_states_at_300_K_per_cm3": 8.7e+20, "valence_top_at": "near k = (0.03, −0.24, 0.33)", "distance_to_the_next_valence_band_eV": 0.52}, "structure": {"cell": {"a": 3.582, "b": 5.232, "c": 6.304, "alpha": 67.78, "beta": 85.99, "gamma": 88.77}, "sites": [["Ca", "2i", 0.2428, 0.747, 0.7437], ["B", "2i", 0.1899, 0.8126, 0.1875], ["O", "1a", 0, 0, 0], ["O", "2i", 0.26, 0.5614, 0.1798], ["O", "2i", 0.2763, 0.9126, 0.3468]], "relaxed_in": "r²SCAN", "starting_structure": "a calculated one from the Alexandria database"}, "ground_state": {"method": "r²SCAN", "program": "dft", "energy_above_hull_meV_per_atom": 30, "magnetic_order": "none"}, "notes_on_the_results": {"notes": ["The remaining notes are on the crystal's structure and ground state.", "The crystal lies 30 meV per atom above another structure of this formula, a measured one (COD 9017592) in space group P2_1/c."]}, "run_times": {"this_property": ["r²SCAN single point with band energies, 5 runs (9 atoms, 96 k-points): from 5 s (bands at 244 k-points) to 7 s (bands at 320 k-points) on 16 vCPUs (AMD EPYC), summing to 32 s.", "r²SCAN single point with band energies (9 atoms, 96 k-points, bands at 1 k-point): 8 s on 4 vCPUs (AMD EPYC).", "BoltzTraP2, band interpolation and Boltzmann transport (9 atoms, 3 bands, 774 irreducible k-points): 20 s on 4 vCPUs (AMD EPYC).", "Together these used 10 vCPU-minutes."]}}